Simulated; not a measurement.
{"formula": "YGaO3", "space_group": "P6_3/mmc", "property": "band gap", "method": {"name": "HSE06, without phonons or spin–orbit coupling, but for the values that name the coupling", "program": "dft"}, "notes": ["The remaining notes are on the crystal's structure and ground state.", "Another structure of this formula, one from the Materials Project in space group P6_3cm, lies 18 meV per atom below the crystal."], "caution": "The crystal's structure or ground state is in some doubt; see the notes after the results.", "structure": {"cell": {"a": 3.52, "c": 11.52}, "sites": [["Y", "2a", 0, 0, 0], ["Ga", "2c", "1/3", "2/3", 0.25], ["O", "2b", 0, 0, 0.25], ["O", "4f", "1/3", "2/3", 0.0871]], "relaxed_in": "r²SCAN", "starting_structure": "a calculated one from the Alexandria database"}, "values": {"band_gap_eV": 4.38, "gap_type": "indirect", "valence_top_at": "K", "conduction_bottom_at": "Γ", "least_direct_gap_eV": 4.68, "least_direct_gap_at": "Γ", "band_gap_with_spin_orbit_eV": 4.38}, "ground_state": {"method": "r²SCAN", "program": "dft", "energy_above_hull_meV_per_atom": 56, "band_gap_eV": 3.29, "magnetic_order": "none"}, "notes_on_the_results": {"notes": ["Spin–orbit coupling doesn't change the gap in r²SCAN on this structure, and so is taken not to change HSE06's.", "The remaining notes are on the crystal's structure and ground state.", "Another structure of this formula, one built by analogy in space group Pnma, lies 25 meV per atom below the crystal."], "on_the_method": {"known_error": "In our tests on crystals other than halides to which it gave 4 to 6 eV, HSE06 missed 14 measured band gaps by 0.4 eV on average, nearly always too narrow, and 28 edges of absorption by as much, either way."}}, "run_times": {"this_property": ["HSE06 single point with band energies (10 atoms, 54 k-points, bands at 3 k-points): 11 s on 16 vCPUs (AMD EPYC).", "r²SCAN+SOC single point with band energies (10 atoms, 98 k-points, with a search for the band edges over many further k-points): 8 s on 16 vCPUs (AMD EPYC).", "Together these used 5.1 vCPU-minutes.", "Of these, the runs added for a study of the band edges with spin–orbit coupling (methods run: r²SCAN+SOC) used 2.1 vCPU-minutes.", "A calculation may also rest on runs that weren't added for it."]}}